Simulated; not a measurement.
{"formula": "LiAgCuCl4", "space_group": "Imma", "property": "electric field gradients and quadrupole couplings", "method": {"name": "r²SCAN+U (U = 3 eV on Cu)", "program": "dft", "known_error": "In our tests on 74 crystals, none a known magnet or with a U, 83 quadrupole couplings lay typically 10% from the measured ones, but small ones can be far off, and in four salts with nearly degenerate d orbitals Fe's Mössbauer splittings were mostly 1.6 to 3 times too large."}, "notes": ["The gradients are for atoms at rest. Vzz is the tensor's principal value of largest size. A coupling is the size of eQVzz/h, for the isotope's tabulated quadrupole moment Q (Stone, IAEA, INDC(NDS)-0833, 2021). A site's number counts its element's sites in the structure's order.", "The gradients are those of the magnetic state, whose order, uneven filling of the orbitals or slight distortion can give a site a gradient or an asymmetry that the structure's symmetry forbids. Where it makes a site's atoms differ, the largest is given. An NQR line leaves out the hyperfine field of that order, which would split it.", "The remaining notes are on the crystal's structure and ground state.", "In our tests on five chlorides and bromides, the gap in r²SCAN with a U was up to 1.5 eV too narrow.", "r²SCAN+U can choose the wrong magnetic order, or give one to a crystal that really has none.", "Where Cu is beyond divalent, the gap and the moments can be false: r²SCAN with a U gave both to LaCuO₃, whose films are paramagnetic metals (Wang et al., arXiv:2504.07369, 2025)."], "caution": "The crystal's structure or ground state is in some doubt; see the notes after the results.", "values": {"sites": {"Li": {"Vzz_1e21_V_per_m2": -0.049, "asymmetry": 0.0, "isotope": "7Li", "quadrupole_coupling_size_MHz": 0.047, "highest_NQR_line_MHz": 0.024}, "Ag": {"Vzz_1e21_V_per_m2": -2.29, "asymmetry": 0.28}, "Cu": {"Vzz_1e21_V_per_m2": 16.8, "asymmetry": 0.15, "Vzz_axis": "along c (towards a neighbouring Cl)", "isotope": "63Cu", "quadrupole_coupling_size_MHz": 89.1, "highest_NQR_line_MHz": 44.7}, "Cl1": {"Vzz_1e21_V_per_m2": 11.8, "asymmetry": 0.47, "isotope": "35Cl", "quadrupole_coupling_size_MHz": 23.2, "highest_NQR_line_MHz": 12.1}, "Cl2": {"Vzz_1e21_V_per_m2": -6.81, "asymmetry": 0.46, "isotope": "35Cl", "quadrupole_coupling_size_MHz": 13.4, "highest_NQR_line_MHz": 6.96}}}, "structure": {"cell": {"a": 7.693, "b": 7.761, "c": 9.922}, "sites": [["Li", "4c", 0.25, 0.25, 0.25], ["Ag", "4e", 0, 0.25, 0.639], ["Cu", "4a", 0, 0, 0], ["Cl", "8h", 0, 0.029, 0.2275], ["Cl", "8i", 0.2207, 0.25, -0.0025]], "relaxed_in": "r²SCAN+U (U = 3 eV on Cu)", "starting_structure": "a calculated one from the Alexandria database"}, "ground_state": {"method": "r²SCAN+U", "program": "dft", "energy_above_hull_meV_per_atom": 35, "magnetic_order": "antiferromagnetic"}, "notes_on_the_results": {"notes": ["Among the atoms of Cu, Vzz lies along 2 different directions.", "By Löwdin's projections, Cu's d orbitals hold 9.43 electrons, and dxy + dx²−y² − (dxz + dyz)/2 − dz² is +0.54, with z along the axis of Vzz. These counts move charge from anions to cations, so they compare only between sites with like neighbours, and to about 0.03 electron. A positive imbalance makes Vzz more positive, but uneven p orbitals, which aren't counted, often outweigh it.", "The remaining notes are on the crystal's structure and ground state.", "The electrons with a U may settle in several states, and this is the lowest that a search found in this cell."]}, "run_times": {"this_property": ["r²SCAN+U single point with electric field gradients (28 atoms, 64 k-points, spin-polarised): 74 s on 16 vCPUs (Intel Xeon).", "r²SCAN+U single point (28 atoms, 64 k-points, spin-polarised): 76 s on 16 vCPUs (Intel Xeon).", "Together these used 40 vCPU-minutes."]}}